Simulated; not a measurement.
{"formula": "Mg2MnTaN4", "space_group": "P2/m", "property": "plasma frequency and Fermi velocity", "method": {"name": "r²SCAN", "program": "The DFT code and BoltzTraP2 26.3.1", "known_error": "In our tests on 28 metals, its plasma frequencies missed the measured ones by 13% in the median and were mostly too high, most of all in the magnets Fe and FeSn, at 1.7 and 2.6 times the measured."}, "notes": ["BoltzTraP2 interpolated the bands from 1808 irreducible k-points. The sums over the Fermi surface are at 300 K, without spin–orbit coupling. The plasma frequency is Drude's, unscreened. All electrons are taken to have one mean free path λ, which isn't calculated. Correlations that make electrons heavier are left out.", "These are the figures of the magnetic order that is given, and can change much with that order.", "The remaining notes are on the crystal's structure and ground state.", "r²SCAN can give a metal moments that are too large, or that the real one lacks, and can choose the wrong order."], "caution": "The crystal's structure or ground state is in some doubt; see the notes after the results.", "structure": {"cell": {"a": 5.205, "b": 3.095, "c": 5.287, "beta": 107.7}, "sites": [["Mg", "1a", 0, 0, 0], ["Mg", "1e", 0.5, 0.5, 0], ["Mn", "1f", 0, 0.5, 0.5], ["Ta", "1g", 0.5, 0, 0.5], ["N", "2m", 0.2537, 0, 0.7401], ["N", "2n", 0.2539, 0.5, 0.273]], "relaxed_in": "r²SCAN", "starting_structure": "a calculated one from the Alexandria database"}, "values": {"plasma_frequency_eV": 2.21, "rms_fermi_velocity_1e5_m_per_s": 3.37, "resistivity_times_mean_free_path_1e-16_ohm_m2": 36.1, "lowest_plasma_frequency_eV": 1.7, "highest_plasma_frequency_eV": 2.6, "resistivity_times_mean_free_path_along_best_axis_1e-16_ohm_m2": 28.0, "resistivity_times_mean_free_path_along_worst_axis_1e-16_ohm_m2": 57.5, "spin_polarisation_of_current_percent": 7}, "ground_state": {"method": "r²SCAN", "program": "dft", "energy_above_hull_meV_per_atom": 64, "magnetic_order": "ferromagnetic"}, "notes_on_the_results": {"notes": ["The plasma frequency is 2.60 eV along b, 2.26 normal to the bc plane and 1.70 along c, with a root mean square of 2.21.", "The resistivity times λ is 28.0 × 10⁻¹⁶ Ω m² along b, 33.3 normal to the bc plane and 57.5 along c, with a harmonic mean of 36.1.", "The mean plasma frequency is 1.62 eV for the majority spin and 1.51 eV for the minority spin, which add in squares. In these sums the two spins have 0.12 and 0.05 states per eV and atom, with root-mean-square velocities of 2.89 and 4.41 × 10⁵ m/s. With one relaxation time, the current's spin polarisation is 7%, in favour of the majority spin.", "The remaining notes are on the crystal's structure and ground state.", "Without a U, r²SCAN may turn an insulating nitride with moments into a metal: in our tests HSE06 opened a gap of over 0.3 eV in 12 of 40 such metals."]}, "run_times": {"this_property": ["r²SCAN single point with band energies, 6 runs (8 atoms, 1,024 k-points, spin-polarised): from 17 s (bands at 273 k-points) to 22 s (bands at 904 k-points) on 16 vCPUs (AMD EPYC), summing to 2.0 min.", "BoltzTraP2, band interpolation and Boltzmann transport, 3 runs (8 atoms, 5 bands): from 4 s (273 irreducible k-points) to 15 s (1,808 irreducible k-points) on 4 vCPUs (Intel Xeon), summing to 24 s.", "Together these used 34 vCPU-minutes."]}}